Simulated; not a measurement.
{"formula": "CaF2", "space_group": "Pnma", "property": "shifts of the vibrations at Γ with pressure", "method": {"name": "harmonic modes at Γ, from force constants by perturbation theory in r²SCAN, in cells with 2% less and more volume, with the shape and atoms relaxed", "program": "The DFT code, with our own scripts for the modes and their slopes", "known_error": "In our tests on 14 insulators without moments, half of 62 measured slopes, all under 10 cm⁻¹ per GPa, were met within 0.4, and nine in ten within 1.1."}, "notes": ["A Grüneisen parameter is −d ln ν/d ln V, and a slope is that times the frequency over the bulk modulus, both at zero pressure and 0 K.", "In our tests, two codes' Grüneisen parameters differed by up to 0.15 for lines above 170 cm⁻¹, and mostly by up to 0.4 for those from 90 to 150, and none under 90 was compared. For a line near 90 cm⁻¹ that pressure softens fast, they were −5.9 and −4.4.", "Polar modes are taken at their transverse frequencies.", "The remaining notes are on the crystal's structure and ground state.", "A real form can lie above another if it is made at high pressure or temperature. DFT can also misrank two forms, as r²SCAN puts rutile above anatase, and hcp Co above bcc.", "The gap of a halide in r²SCAN is typically 25 to 35% too narrow, by our tests."], "structure": {"cell": {"a": 5.927, "b": 3.563, "c": 6.972}, "sites": [["Ca", "4c", 0.2492, 0.25, 0.111], ["F", "4c", 0.3573, 0.25, 0.426], ["F", "4c", 0.479, 0.25, 0.8355]], "relaxed_in": "r²SCAN", "starting_structure": "a calculated one from the Materials Project"}, "values": {"highest_mode_slope_cm-1_per_GPa": 4.6, "highest_mode_gruneisen_parameter": 0.92, "least_gruneisen_parameter_of_modes_from_50_cm-1": 0.14, "modes": [{"frequency_cm-1": 89, "symmetry": "Au", "allowed_in": "neither Raman nor infrared", "gruneisen_parameter": 2.4, "slope_cm-1_per_GPa": 2.5, "kinetic_energy_and_motion": "Ca 69%, F 31%"}, {"frequency_cm-1": 117, "symmetry": "B1u", "allowed_in": "infrared", "gruneisen_parameter": 4.5, "slope_cm-1_per_GPa": 6.2, "kinetic_energy_and_motion": "F 67%, Ca 33%"}, {"frequency_cm-1": 135, "symmetry": "B3u", "allowed_in": "infrared", "gruneisen_parameter": 4.1, "slope_cm-1_per_GPa": 6.5, "kinetic_energy_and_motion": "F 75%, Ca 25%; stretches Ca–F"}, {"frequency_cm-1": 136, "symmetry": "B3g", "allowed_in": "Raman", "gruneisen_parameter": 1.7, "slope_cm-1_per_GPa": 2.7, "kinetic_energy_and_motion": "Ca 85%, F 15%"}, {"frequency_cm-1": 137, "symmetry": "Ag", "allowed_in": "Raman", "gruneisen_parameter": 2.5, "slope_cm-1_per_GPa": 4.0, "kinetic_energy_and_motion": "Ca 63%, F 37%"}, {"frequency_cm-1": 157, "symmetry": "B1g", "allowed_in": "Raman", "gruneisen_parameter": 1.7, "slope_cm-1_per_GPa": 3.1, "kinetic_energy_and_motion": "Ca 77%, F 23%"}, {"frequency_cm-1": 205, "symmetry": "B2u", "allowed_in": "infrared", "gruneisen_parameter": 2.64, "slope_cm-1_per_GPa": 6.4, "kinetic_energy_and_motion": "F 66%, Ca 34%; stretches Ca–F"}, {"frequency_cm-1": 207, "symmetry": "Au", "allowed_in": "neither Raman nor infrared", "gruneisen_parameter": 1.91, "slope_cm-1_per_GPa": 4.7, "kinetic_energy_and_motion": "F 90%"}, {"frequency_cm-1": 208, "symmetry": "B2g", "allowed_in": "Raman", "gruneisen_parameter": 2.39, "slope_cm-1_per_GPa": 5.8, "kinetic_energy_and_motion": "F 93%; stretches Ca–F"}, {"frequency_cm-1": 215, "symmetry": "Ag", "allowed_in": "Raman", "gruneisen_parameter": 0.14, "slope_cm-1_per_GPa": 0.3, "kinetic_energy_and_motion": "Ca 56%, F 44%"}, {"frequency_cm-1": 218, "symmetry": "B1g", "allowed_in": "Raman", "gruneisen_parameter": 1.0, "slope_cm-1_per_GPa": 2.6, "kinetic_energy_and_motion": "F 84%, Ca 16%"}, {"frequency_cm-1": 221, "symmetry": "Ag", "allowed_in": "Raman", "gruneisen_parameter": 1.29, "slope_cm-1_per_GPa": 3.4, "kinetic_energy_and_motion": "F 57%, Ca 43%"}, {"frequency_cm-1": 238, "symmetry": "B3g", "allowed_in": "Raman", "gruneisen_parameter": 1.19, "slope_cm-1_per_GPa": 3.3, "kinetic_energy_and_motion": "F 94%; stretches Ca–F"}, {"frequency_cm-1": 242, "symmetry": "B1u", "allowed_in": "infrared", "gruneisen_parameter": 1.48, "slope_cm-1_per_GPa": 4.2, "kinetic_energy_and_motion": "Ca 69%, F 31%"}, {"frequency_cm-1": 246, "symmetry": "Ag", "allowed_in": "Raman", "gruneisen_parameter": 1.05, "slope_cm-1_per_GPa": 3.0, "kinetic_energy_and_motion": "F 85%"}, {"frequency_cm-1": 247, "symmetry": "B3u", "allowed_in": "infrared", "gruneisen_parameter": 1.37, "slope_cm-1_per_GPa": 4.0, "kinetic_energy_and_motion": "F 70%, Ca 30%; stretches Ca–F"}, {"frequency_cm-1": 260, "symmetry": "B1u", "allowed_in": "infrared", "gruneisen_parameter": 1.25, "slope_cm-1_per_GPa": 3.8, "kinetic_energy_and_motion": "F 70%, Ca 30%; stretches Ca–F"}, {"frequency_cm-1": 267, "symmetry": "B2g", "allowed_in": "Raman", "gruneisen_parameter": 0.97, "slope_cm-1_per_GPa": 3.0, "kinetic_energy_and_motion": "F 55%, Ca 45%"}, {"frequency_cm-1": 290, "symmetry": "B3u", "allowed_in": "infrared", "gruneisen_parameter": 2.28, "slope_cm-1_per_GPa": 7.8, "kinetic_energy_and_motion": "F 83%, Ca 17%"}, {"frequency_cm-1": 292, "symmetry": "B2g", "allowed_in": "Raman", "gruneisen_parameter": 1.38, "slope_cm-1_per_GPa": 4.8, "kinetic_energy_and_motion": "Ca 71%, F 29%"}, {"frequency_cm-1": 307, "symmetry": "Au", "allowed_in": "neither Raman nor infrared", "gruneisen_parameter": 2.02, "slope_cm-1_per_GPa": 7.3, "kinetic_energy_and_motion": "F 79%, Ca 21%; stretches Ca–F"}, {"frequency_cm-1": 312, "symmetry": "B3u", "allowed_in": "infrared", "gruneisen_parameter": 0.92, "slope_cm-1_per_GPa": 3.4, "kinetic_energy_and_motion": "Ca 51%, F 49%"}, {"frequency_cm-1": 322, "symmetry": "B2g", "allowed_in": "Raman", "gruneisen_parameter": 0.94, "slope_cm-1_per_GPa": 3.6, "kinetic_energy_and_motion": "F 89%"}, {"frequency_cm-1": 325, "symmetry": "B2u", "allowed_in": "infrared", "gruneisen_parameter": 1.75, "slope_cm-1_per_GPa": 6.7, "kinetic_energy_and_motion": "F 86%"}, {"frequency_cm-1": 347, "symmetry": "Ag", "allowed_in": "Raman", "gruneisen_parameter": 1.29, "slope_cm-1_per_GPa": 5.3, "kinetic_energy_and_motion": "F 93%"}, {"frequency_cm-1": 352, "symmetry": "B3g", "allowed_in": "Raman", "gruneisen_parameter": 1.78, "slope_cm-1_per_GPa": 7.4, "kinetic_energy_and_motion": "F 90%"}, {"frequency_cm-1": 356, "symmetry": "B1u", "allowed_in": "infrared", "gruneisen_parameter": 1.55, "slope_cm-1_per_GPa": 6.5, "kinetic_energy_and_motion": "F 94%"}, {"frequency_cm-1": 356, "symmetry": "Ag", "allowed_in": "Raman", "gruneisen_parameter": 2.18, "slope_cm-1_per_GPa": 9.1, "kinetic_energy_and_motion": "F 84%, Ca 16%; stretches Ca–F"}, {"frequency_cm-1": 356, "symmetry": "B2g", "allowed_in": "Raman", "gruneisen_parameter": 1.01, "slope_cm-1_per_GPa": 4.2, "kinetic_energy_and_motion": "F 66%, Ca 34%"}, {"frequency_cm-1": 359, "symmetry": "B1g", "allowed_in": "Raman", "gruneisen_parameter": 1.75, "slope_cm-1_per_GPa": 7.4, "kinetic_energy_and_motion": "F 93%; stretches Ca–F"}, {"frequency_cm-1": 371, "symmetry": "B1u", "allowed_in": "infrared", "gruneisen_parameter": 1.41, "slope_cm-1_per_GPa": 6.2, "kinetic_energy_and_motion": "F 89%; stretches Ca–F"}, {"frequency_cm-1": 399, "symmetry": "B2g", "allowed_in": "Raman", "gruneisen_parameter": 1.47, "slope_cm-1_per_GPa": 6.9, "kinetic_energy_and_motion": "F 69%, Ca 31%"}, {"frequency_cm-1": 426, "symmetry": "B3u", "allowed_in": "infrared", "gruneisen_parameter": 0.92, "slope_cm-1_per_GPa": 4.6, "kinetic_energy_and_motion": "F 75%, Ca 25%"}], "bulk_modulus_GPa": 85, "percent_change_of_axes_for_1_percent_of_volume": {"a": 0.31, "b": 0.42, "c": 0.27}}, "measured": ["Measured: bulk modulus 74 GPa (powder, diamond-anvil X-ray diffraction).", "Measured: bulk modulus 74.5 GPa (PbCl2 type)."], "ground_state": {"method": "r²SCAN", "program": "dft", "energy_above_hull_meV_per_atom": 35, "magnetic_order": "none"}, "notes_on_the_results": {"notes": ["A separate calculation of its harmonic spectrum, by frozen waves, found no imaginary mode at its own wavevectors.", "The remaining notes are on the crystal's structure and ground state.", "The crystal lies 35 meV per atom above another structure of this formula, a measured one (COD 2300449) in space group Fm-3m."]}, "run_times": {"this_property": ["r²SCAN relaxation in a fixed cell, 6 runs (12 atoms, 270 k-points): from 5 s (1 step) to 9 s (4 steps) on 16 vCPUs (AMD EPYC), summing to 44 s.", "r²SCAN DFPT Γ-point phonons with their ground state, 3 runs (12 atoms, 60 k-points): 10 to 15 s each on 16 vCPUs (AMD EPYC), summing to 40 s.", "Together these used 22 vCPU-minutes."]}}